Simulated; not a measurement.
{"film": "amorphous Ga–Zn oxide (Ga:Zn = 2:1)", "defect": "one added H", "series": "Added H atoms in amorphous Ga–Zn oxide (Ga:Zn = 2:1), from site to site", "method": "Plane-wave PAW DFT in our DFT code, at the one k-point (¼, ¼, ¼) and at the film's own fixed lattice. r²SCAN found the structures, with the middle of a smooth cutoff at 330 eV in the searches and then at 540 eV. HSE06, DD-PBE0 and HISS are single points at those structures, at 510 eV. DD-PBE0 has 1/ε∞ = 0.313 of exact exchange, by the film's calculated ε∞, and HISS is a double range-separated hybrid. An even number of electrons was relaxed without spin, and then tested for a lower magnetic state in r²SCAN, but in the hybrids only at saddles with a narrow gap. \"HSE06, relaxed\" is no single point, but has each structure converged again in HSE06. At each charge DFT relaxed starting structures about the site, and for a full shell that stayed there a learned potential proposed more. The lowest form at the site was taken, which needn't be the lowest in the cell. Where hops were searched, it then settled, step by step, into any lower minimum that it reaches with its electrons kept, either over less than 0.2 eV or, if that minimum is no hop away, by a way no higher than its lowest hop. Values are for the settled form unless they say otherwise. H was searched throughout one sphere, of radius 3.5 Å about an O, so its forms lie at different places. At +1 it's a hydroxyl. At −1 it was searched as H⁻ on metal, and separately as a hydroxyl beside two electrons that metals trap within 4.2 Å of the H, and a level takes the lower of those in each method unless it says otherwise. That second search mostly began by drawing two metals together as the O between them made way. It had no learned potential, hops or settling, so how fast its form arises is unknown, and charge 0 wasn't started from it. A hop moves an O or H by over 1.5 Å to another site, or changes what an H is bonded to. It keeps any trapped electrons at every minimum and saddle on its way, and in r²SCAN has a barrier back of at least 0.15 eV. Its barrier is r²SCAN's highest saddle over the start, with no zero-point energy or correction for images. Where it has several, those within 0.1 eV of that one were tested too, and some lower ones, as where its prefactor is large. Its rate adds the waiting time over any of them that lengthens the wait by a quarter or more in some method. An untested one may still be the slowest. A rate is along that one way, and counts no time in any minimum but the start. A hop's end may fall further. A single hop may be undone, so these aren't the activation energies of diffusion. Climbing-image nudged elastic bands (NEBs) ran towards the likeliest neighbouring minima. A saddle was sought at each hump, and any that converged was relaxed down both sides, until saddles, or NEBs with no hump, joined the two ends, or a few rounds had run. The lowest hops found are given, with each sort of end in turn. Rates are from harmonic transition-state theory with quantum modes and no thermal expansion, times Skodje and Truhlar's tunnelling factor for a parabolic barrier. A prefactor is one saddle's rate divided by exp(−barrier/kT), so it includes the zero-point energy, which the barrier leaves out. Every method's rate has r²SCAN's prefactor, in which any other mode within 15 cm⁻¹ of zero counts as 15. The modes are the whole cell's, at the lower cutoff. Structures and charges are r²SCAN's. In, Ga and Zn count as bonded to O within 2.65, 2.35 and 2.5 Å, and to H within 2.45, 2.2 and 2.25. A bond to O is broken or made if it passes that by 0.15 Å on both sides. Coordinates are in Å from the O, the vacant site, the H or the middle of two H.", "film's_making": "The film is modelled by 8 cubic, periodic and stoichiometric cells of 168 atoms, with no surface and no hydrogen of their own. A learned potential cooled each from a melt, at 10 K/ps from 1,900 to 700 K, at no pressure. r²SCAN relaxed the cells to zero pressure, though a cube keeps a shear stress of about 1 GPa, and aged them: it put a vacancy (neutral, and +2) or a proton at each O, or a hydride beside each metal atom, relaxed, undid that and relaxed again, and kept any form that was over 0.04 eV lower with no O–O or metal–metal bond. A wider search can still find lower ones. A sputtered or ALD film isn't made so, and its structure may differ.", "known_errors": "At 34 sites r²SCAN's search was repeated with twice the effort and another seed. Of their 50 lowest barriers, 37 stayed within 0.05 eV. The rest moved by a median of 24%, and three several-fold, mostly as the defect began in another form. At the full cutoff and with opposite finite differences, 12 hops' r²SCAN prefactors moved by 0.08 of a decade (root mean square; 20%), but the harmonic approximation itself wasn't tested. Converged again in cells eight times as large, in r²SCAN at the lower cutoff, 61 barriers moved by 0.10 eV (root mean square; 12% of their mean), and most where the defect rearranges the film widely. Nine more had saddles whose filled level lay over r²SCAN's conduction edge or within 0.3 eV of it, and at least four of those ionised. Even with their electrons kept at the defect, the nine fell by 25% on average (17% in HSE06 at those structures), and two by over 75%. At the same structures, 31 r²SCAN barriers differed in VASP by 0.05 eV (root mean square; 6%). Against the RPA at the same structures, 36 barriers of defects with H were on average 12% lower in r²SCAN, and 7 to 8% in HSE06 and DD-PBE0, while HISS's scattered by 12%. For 24 of bare vacancies, the root mean square difference was 5% in HSE06 and DD-PBE0, 10% in r²SCAN and 14% in HISS. ", "lab_check": "We found no measurement of single hops in a film, or of H⁻'s, so only H⁺'s long-range diffusion was tested. For H⁺ in crystalline In₂O₃, HSE06's diffusivity at 450 °C was 6 times the measured one, within our bar of 30 times, but its activation energy was 44% (0.21 eV) too high, which misses our bar of 25%. In amorphous InGaZnO₄, HSE06's diffusivity (a geometric mean of eight cells) was off from four measured ones by a factor of 12 (from the logarithms' root mean square), within the bar of 30, being about 12 times too low at 100 °C and 19 times too high at 400. Its activation energy was 54% (0.44 eV) over the slope through those four, which misses the bar of 25%, and the other methods' were 46 to 68% over. The search was widened after the first comparison, in which HSE06 had a factor of 14 and 61%. The four are from one study, by way of a later paper's figure, of films rich in H whose ratio we took to be 1:1:1, and don't lie on one line: deuterium's slope up to 200 °C is 0.89 eV, and H's from 300 °C is 1.29. In crystalline ZnO, where we set no bar as measured slopes disagree, HSE06's diffusivity at 300 °C was about 85 times two measured ones, which traps may lower. Models of films' anneals and transistors' drift that were built on like calculations have missed their tests against measurements.", "cell": {"atoms": "Ga48 Zn24 O96", "side_Å": 12.77, "film's_density_g/cm³": 5.08}, "site": "cell 2, site 149, an O that was chosen at random, apart from its cell's others", "charges": [{"charge": "+1", "start": {"hydrogen_is": "a hydroxyl", "hydrogen": [{"nearest_O_Å": 1.048, "next_O_Å": 1.45, "between_those_O_Å": 2.48, "nearest_O's_metals": "Ga at 1.89 Å (4 O), Ga at 1.89 Å (4 O)", "Bader_charge_e": 0.63}]}, "search": "32 relaxations at neighbouring places, 45 NEBs and 52 saddles", "hops": [{"hop": "the proton moves to another O", "saddles_on_the_way": 3, "at_the_highest": "H turns on its O", "H_moves_Å": [3.67], "film's_change": {"furthest_move": "O by 0.64 Å", "move_over_0.5_Å": "1 O", "bonds_made": "1 Zn–O"}, "saddle": {"its_unstable_mode_moves_most": "H", "hydrogen": [{"nearest_O_Å": 0.968, "next_O_Å": 2.39, "between_those_O_Å": 2.81, "nearest_O's_metals": "Ga at 1.91 Å (4 O), Ga at 1.92 Å (4 O)", "Bader_charge_e": 0.6}], "atoms_within_3.5_Å_of_the_moving_H_xyz": "H 0.00 0.00 0.00; O 0.03 -0.96 0.15; Ga -0.99 -1.71 -1.29; O -2.31 0.59 0.16; Zn -1.37 0.78 1.82; Ga 0.96 -1.39 1.77; O -0.53 2.46 0.98; O -0.25 -0.79 -2.70; O -0.06 -0.21 2.90; O 2.29 1.82 -0.02; Zn -2.09 2.30 -0.47; O 2.63 -0.58 2.00; Ga 0.94 3.21 0.24; O -2.78 -1.80 -1.06; O 2.23 -2.68 0.01", "imaginary_wavenumber_cm⁻¹": 150}, "end": {"hydrogen_is": "a hydroxyl", "hydrogen": [{"nearest_O_Å": 0.964, "next_O_Å": 2.25, "between_those_O_Å": 2.71, "nearest_O's_metals": "Zn at 1.89 Å (4 O), Zn at 1.96 Å (4 O), Zn at 2.16 Å (5 O)", "Bader_charge_e": 0.56}]}, "end_over_the_start_eV": {"r²SCAN": -0.05, "HSE06": -0.03, "DD-PBE0": -0.03, "HISS": 0.0, "HSE06, relaxed": -0.04}, "barrier_eV": {"r²SCAN": 0.24, "HSE06": 0.27, "DD-PBE0": 0.27, "HISS": 0.27, "HSE06, relaxed": 0.27}, "barrier's_range_across_methods": {"eV": 0.03, "percent_of_their_mean": 11}, "zero-point_change_eV": 0.0, "other_saddles_that_slow_it": [{"over_r²SCAN's_highest_eV": {"r²SCAN": -0.01, "HSE06": -0.02, "DD-PBE0": -0.02, "HISS": -0.03}, "imaginary_wavenumber_cm⁻¹": 212, "zero-point_change_eV": 0.0, "prefactor_THz": {"100 °C": 8.8, "250 °C": 12.0, "400 °C": 15.0}}], "rates": {"100 °C": {"prefactor_THz": 6.9, "log10_of_the_rate_per_second": {"r²SCAN": 9.4, "HSE06": 9.0, "DD-PBE0": 9.0, "HISS": 9.1, "HSE06, relaxed": 9.0}, "range_in_decades": 0.4, "H's_rate_over_D's": 0.9}, "250 °C": {"prefactor_THz": 9.2, "log10_of_the_rate_per_second": {"r²SCAN": 10.4, "HSE06": 10.2, "DD-PBE0": 10.2, "HISS": 10.3, "HSE06, relaxed": 10.2}, "range_in_decades": 0.3, "H's_rate_over_D's": 0.9}, "400 °C": {"prefactor_THz": 11.0, "log10_of_the_rate_per_second": {"r²SCAN": 11.0, "HSE06": 10.8, "DD-PBE0": 10.8, "HISS": 10.9, "HSE06, relaxed": 10.8}, "range_in_decades": 0.2, "H's_rate_over_D's": 0.9}}, "notes": ["Its rates, and H's over D's (in r²SCAN), count the other saddle given too, while the barrier and the prefactor beside them are those of r²SCAN's highest alone. A height over it is from single points at both saddles, as the search left them, with spin tested only at a narrow gap. Relaxed HSE06 takes HSE06's."]}, {"hop": "the proton moves to another O", "saddles_on_the_way": 2, "H_moves_Å": [1.87], "film's_change": {"furthest_move": "O by 0.99 Å", "move_over_0.5_Å": "2 O, 1 Zn and 2 Ga", "bonds_broken": "1 Ga–O and 1 Zn–O", "bonds_made": "1 Ga–O and 1 Zn–O"}, "saddle": {"its_unstable_mode_moves_most": "H", "hydrogen": [{"nearest_O_Å": 1.236, "next_O_Å": 1.24, "between_those_O_Å": 2.48, "nearest_O's_metals": "Ga at 1.91 Å (4 O), Ga at 1.92 Å (5 O), Zn at 2.33 Å (4 O)", "Bader_charge_e": 0.63}], "atoms_within_3.5_Å_of_the_moving_H_xyz": "H 0.00 0.00 0.00; O -0.89 -0.32 0.80; O 0.84 0.23 -0.88; Ga -2.11 -1.17 -0.39; Ga 0.19 -0.37 -2.49; Ga -0.04 -1.06 2.35; O 1.03 -2.26 0.91; O -1.61 -0.55 -2.06; Ga 2.15 1.52 -0.51; O 1.20 2.39 0.90; O 1.57 -0.14 2.74; O 3.18 0.03 0.35; Ga 2.66 -1.75 0.30; Zn -2.11 1.03 2.25; O -1.37 -2.90 -0.62", "imaginary_wavenumber_cm⁻¹": 939}, "end": {"hydrogen_is": "a hydroxyl", "hydrogen": [{"nearest_O_Å": 0.992, "next_O_Å": 1.88, "between_those_O_Å": 2.86, "nearest_O's_metals": "Ga at 1.87 Å (4 O), Ga at 1.92 Å (5 O)", "Bader_charge_e": 0.63}]}, "end_over_the_start_eV": {"r²SCAN": 0.36, "HSE06": 0.38, "DD-PBE0": 0.38, "HISS": 0.37, "HSE06, relaxed": 0.38}, "barrier_eV": {"r²SCAN": 0.57, "HSE06": 0.62, "DD-PBE0": 0.67, "HISS": 0.71, "HSE06, relaxed": 0.62}, "barrier's_range_across_methods": {"eV": 0.15, "percent_of_their_mean": 23}, "zero-point_change_eV": -0.12, "rates": {"100 °C": {"prefactor_THz": 420.0, "log10_of_the_rate_per_second": {"r²SCAN": 7.0, "HSE06": 6.3, "DD-PBE0": 5.6, "HISS": 5.0, "HSE06, relaxed": 6.3}, "range_in_decades": 2.0, "H's_rate_over_D's": 3.3}, "250 °C": {"prefactor_THz": 150.0, "log10_of_the_rate_per_second": {"r²SCAN": 8.7, "HSE06": 8.2, "DD-PBE0": 7.7, "HISS": 7.3, "HSE06, relaxed": 8.2}, "range_in_decades": 1.4, "H's_rate_over_D's": 2.3}, "400 °C": {"prefactor_THz": 89.0, "log10_of_the_rate_per_second": {"r²SCAN": 9.7, "HSE06": 9.3, "DD-PBE0": 8.9, "HISS": 8.6, "HSE06, relaxed": 9.3}, "range_in_decades": 1.1, "H's_rate_over_D's": 1.9}}}, {"hop": "the proton moves to another O", "saddles_on_the_way": 1, "H_moves_Å": [1.47], "film's_change": {"furthest_move": "Ga by 0.75 Å", "move_over_0.5_Å": "1 Ga and 1 O", "bonds_broken": "1 Ga–O", "bonds_made": "1 Ga–O and 1 Zn–O"}, "saddle": {"its_unstable_mode_moves_most": "H", "hydrogen": [{"nearest_O_Å": 1.198, "next_O_Å": 1.23, "between_those_O_Å": 2.41, "nearest_O's_metals": "Ga at 1.93 Å (4 O), Ga at 1.97 Å (5 O), Ga at 2.25 Å (5 O)", "Bader_charge_e": 0.63}], "atoms_within_3.5_Å_of_the_moving_H_xyz": "H 0.00 0.00 0.00; O -0.07 -0.85 -0.84; O -0.25 0.89 0.82; Ga -1.38 1.64 -0.41; O 2.26 -0.18 0.70; Ga 1.57 -1.85 0.34; Ga -1.29 -2.23 -0.16; Ga 0.91 1.05 2.29; O 0.05 -2.40 1.25; O -0.37 1.91 -1.93; Ga 0.93 -1.38 -2.40; Zn -0.99 -1.29 2.75; O -3.03 0.86 -0.60; O 0.66 -0.44 3.26; O -2.53 -1.80 1.36; Ga 1.33 1.66 -2.66; O 1.77 -2.65 -1.39", "imaginary_wavenumber_cm⁻¹": 725}, "end": {"hydrogen_is": "a hydroxyl", "hydrogen": [{"nearest_O_Å": 0.983, "next_O_Å": 1.9, "between_those_O_Å": 2.78, "nearest_O's_metals": "Ga at 2.01 Å (4 O), Ga at 2.02 Å (5 O)", "Bader_charge_e": 0.6}]}, "end_over_the_start_eV": {"r²SCAN": 0.36, "HSE06": 0.37, "DD-PBE0": 0.38, "HISS": 0.43, "HSE06, relaxed": 0.37}, "barrier_eV": {"r²SCAN": 0.59, "HSE06": 0.62, "DD-PBE0": 0.68, "HISS": 0.79, "HSE06, relaxed": 0.62}, "barrier's_range_across_methods": {"eV": 0.2, "percent_of_their_mean": 31}, "zero-point_change_eV": -0.14, "rates": {"100 °C": {"prefactor_THz": 820.0, "log10_of_the_rate_per_second": {"r²SCAN": 7.0, "HSE06": 6.5, "DD-PBE0": 5.7, "HISS": 4.3, "HSE06, relaxed": 6.5}, "range_in_decades": 2.7, "H's_rate_over_D's": 2.8}, "250 °C": {"prefactor_THz": 300.0, "log10_of_the_rate_per_second": {"r²SCAN": 8.8, "HSE06": 8.5, "DD-PBE0": 7.9, "HISS": 6.9, "HSE06, relaxed": 8.5}, "range_in_decades": 1.9, "H's_rate_over_D's": 2.1}, "400 °C": {"prefactor_THz": 180.0, "log10_of_the_rate_per_second": {"r²SCAN": 9.9, "HSE06": 9.6, "DD-PBE0": 9.2, "HISS": 8.4, "HSE06, relaxed": 9.6}, "range_in_decades": 1.5, "H's_rate_over_D's": 1.8}}}], "notes": ["It also shifts to and from a neighbouring place, over less than 0.2 eV and with too low a barrier back to count as a hop."]}, {"charge": "−1", "start": {"hydrogen_is": "H on metal", "hydrogen": [{"nearest_O_Å": 2.452, "its_metals": "Ga at 1.69 Å (4 O), Ga at 1.76 Å (5 O)", "Bader_charge_e": -0.46}]}, "search": "43 relaxations at neighbouring places, 29 NEBs and 35 saddles", "ionising": "It can give electrons to the conduction band, as it becomes a hydroxyl. In r²SCAN the lowest such way found has its top 2.32 eV over the start. That is only an upper bound, and has no rate, since the band lies well over its true edge at this k-point.", "hops": [{"hop": "H moves among the metals", "saddles_on_the_way": 3, "H_moves_Å": [2.26], "film's_change": {"furthest_move": "O by 1.50 Å", "move_over_0.5_Å": "4 O, 3 Ga and 2 Zn", "bonds_broken": "5 Ga–O and 1 Zn–O", "bonds_made": "3 Ga–O and 1 Zn–O"}, "saddle": {"its_unstable_mode_moves_most": "H", "hydrogen": [{"nearest_O_Å": 2.376, "its_metals": "Ga at 1.58 Å (4 O)", "Bader_charge_e": -0.4}], "atoms_within_3.5_Å_of_the_moving_H_xyz": "H 0.00 0.00 0.00; Ga 1.49 -0.24 0.48; O 0.79 0.84 2.08; O 0.68 1.00 -2.06; O 1.45 -1.92 -0.69; Ga -0.14 -2.07 -1.58; Ga 0.31 2.54 -1.20; O -1.85 -2.00 -0.86; Ga -0.71 1.96 2.02; O -0.19 3.06 0.54; O 3.06 0.74 -0.02; O -2.00 0.58 -2.55; O 2.45 -1.55 1.56", "imaginary_wavenumber_cm⁻¹": 76}, "end": {"hydrogen_is": "H on metal", "hydrogen": [{"nearest_O_Å": 2.207, "its_metals": "Ga at 1.67 Å (4 O), Ga at 1.68 Å (4 O)", "Bader_charge_e": -0.47}]}, "end_over_the_start_eV": {"r²SCAN": 0.8, "HSE06": 0.73, "DD-PBE0": 0.66, "HISS": 0.53, "HSE06, relaxed": 0.72}, "barrier_eV": {"r²SCAN": 1.13, "HSE06": 1.07, "DD-PBE0": 1.01, "HISS": 0.94, "HSE06, relaxed": 1.06}, "barrier's_range_across_methods": {"eV": 0.19, "percent_of_their_mean": 18}, "zero-point_change_eV": 0.03, "rates": {"100 °C": {"prefactor_THz": 1.6, "log10_of_the_rate_per_second": {"r²SCAN": -3.1, "HSE06": -2.2, "DD-PBE0": -1.5, "HISS": -0.5, "HSE06, relaxed": -2.2}, "range_in_decades": 2.6, "H's_rate_over_D's": 1.1}, "250 °C": {"prefactor_THz": 2.1, "log10_of_the_rate_per_second": {"r²SCAN": 1.4, "HSE06": 2.0, "DD-PBE0": 2.6, "HISS": 3.3, "HSE06, relaxed": 2.1}, "range_in_decades": 1.8, "H's_rate_over_D's": 1.1}, "400 °C": {"prefactor_THz": 2.3, "log10_of_the_rate_per_second": {"r²SCAN": 3.9, "HSE06": 4.4, "DD-PBE0": 4.8, "HISS": 5.3, "HSE06, relaxed": 4.4}, "range_in_decades": 1.4, "H's_rate_over_D's": 1.0}}}, {"hop": "from H on metal to a hydroxyl", "saddles_on_the_way": 3, "H_moves_Å": [1.7], "film's_change": {"furthest_move": "O by 1.37 Å", "move_over_0.5_Å": "2 O, 1 Zn and 1 Ga", "bonds_broken": "2 Ga–O and 1 Zn–O", "bonds_made": "1 Ga–O and 1 Zn–O"}, "saddle": {"its_unstable_mode_moves_most": "H", "hydrogen": [{"nearest_O_Å": 1.305, "next_O_Å": 2.91, "between_those_O_Å": 3.07, "nearest_O's_metals": "Ga at 1.87 Å (4 O), Zn at 1.95 Å (3 O), Zn at 2.13 Å (4 O)", "its_metals": "Ga at 1.77 Å (3 O)", "Bader_charge_e": 0.14}], "atoms_within_3.5_Å_of_the_moving_H_xyz": "H 0.00 0.00 0.00; O -1.27 0.17 0.27; Ga 1.28 -0.50 -1.11; Zn -1.52 0.49 -1.64; Ga -1.65 -1.44 1.15; O -0.47 1.97 -2.09; O 0.75 -0.23 -2.93; Zn -2.04 1.85 1.31; O 1.66 -2.36 -1.38; Ga 2.96 1.16 0.60; O -1.04 -1.16 2.84; O -0.93 -3.07 0.53; O 3.15 0.06 -1.04; O 1.84 1.89 2.03; O 2.26 2.34 -0.83", "imaginary_wavenumber_cm⁻¹": 1121}, "end": {"hydrogen_is": "a hydroxyl", "hydrogen": [{"nearest_O_Å": 0.989, "next_O_Å": 2.88, "between_those_O_Å": 2.89, "nearest_O's_metals": "Ga at 1.90 Å (4 O), Zn at 2.05 Å (4 O), Zn at 2.41 Å (4 O)", "Bader_charge_e": 0.54}], "trapped_electrons": {"of_the_highest_filled_level": "Ga with 3 O has 30% (and gains 1.02 e), Ga with 5 O has 5% (and gains 0.13 e)", "closest_of_those_metals": "Ga–Ga at 2.70 Å, against 3.40 in the perfect film"}}, "end_over_the_start_eV": {"r²SCAN": 0.84, "HSE06": 0.84, "DD-PBE0": 0.92, "HISS": 1.03}, "barrier_eV": {"r²SCAN": 1.15, "HSE06": 1.19, "DD-PBE0": 1.24, "HISS": 1.29, "HSE06, relaxed": 1.19}, "barrier's_range_across_methods": {"eV": 0.14, "percent_of_their_mean": 12}, "zero-point_change_eV": -0.08, "rates": {"100 °C": {"prefactor_THz": 310.0, "log10_of_the_rate_per_second": {"r²SCAN": -1.1, "HSE06": -1.6, "DD-PBE0": -2.3, "HISS": -3.0, "HSE06, relaxed": -1.6}, "range_in_decades": 1.9, "H's_rate_over_D's": 3.5}, "250 °C": {"prefactor_THz": 130.0, "log10_of_the_rate_per_second": {"r²SCAN": 3.0, "HSE06": 2.6, "DD-PBE0": 2.1, "HISS": 1.7, "HSE06, relaxed": 2.7}, "range_in_decades": 1.4, "H's_rate_over_D's": 2.2}, "400 °C": {"prefactor_THz": 89.0, "log10_of_the_rate_per_second": {"r²SCAN": 5.3, "HSE06": 5.0, "DD-PBE0": 4.6, "HISS": 4.3, "HSE06, relaxed": 5.1}, "range_in_decades": 1.1, "H's_rate_over_D's": 1.8}}, "notes": ["At the end, relaxing in HSE06 led to another structure, with a move of 0.6 Å, so that has no value."]}, {"hop": "from H on metal to a hydroxyl", "saddles_on_the_way": 1, "H_moves_Å": [1.85], "film's_change": {"furthest_move": "Zn by 0.83 Å", "move_over_0.5_Å": "1 Zn, 2 O and 2 Ga", "bonds_broken": "2 Ga–O", "bonds_made": "2 Ga–O and 1 Zn–O"}, "saddle": {"its_unstable_mode_moves_most": "H", "hydrogen": [{"nearest_O_Å": 1.32, "next_O_Å": 2.72, "between_those_O_Å": 3.67, "nearest_O's_metals": "Ga at 1.84 Å (4 O), Ga at 1.89 Å (5 O)", "its_metals": "Ga at 1.69 Å (4 O)", "Bader_charge_e": 0.11}], "atoms_within_3.5_Å_of_the_moving_H_xyz": "H 0.00 0.00 0.00; O -0.57 0.66 0.99; Ga 1.31 -0.50 -0.95; Ga 0.55 -0.02 2.27; O 0.53 0.96 -2.49; Ga -1.78 2.10 0.84; O 2.33 -1.93 0.06; O 2.88 0.63 -1.00; O 2.44 0.24 2.04; O 0.49 -1.86 2.56; O -0.63 3.18 -0.44; O 1.29 -1.48 -2.63; Ga 0.01 2.61 -2.09; Ga -0.52 -2.00 -2.73; O -2.17 -1.94 -1.84", "imaginary_wavenumber_cm⁻¹": 973}, "end": {"hydrogen_is": "a hydroxyl", "hydrogen": [{"nearest_O_Å": 0.977, "next_O_Å": 2.29, "between_those_O_Å": 3.16, "nearest_O's_metals": "Ga at 1.92 Å (4 O), Ga at 2.07 Å (5 O)", "Bader_charge_e": 0.6}], "trapped_electrons": {"of_the_highest_filled_level": "Ga with 3 O has 23% (and gains 0.71 e), Ga with 4 O has 17% (and gains 0.51 e)", "closest_of_those_metals": "Ga–Ga at 2.47 Å, against 3.40 in the perfect film"}}, "end_over_the_start_eV": {"r²SCAN": 0.49, "HSE06": 0.49, "DD-PBE0": 0.55, "HISS": 0.7, "HSE06, relaxed": 0.49}, "barrier_eV": {"r²SCAN": 1.24, "HSE06": 1.31, "DD-PBE0": 1.38, "HISS": 1.51, "HSE06, relaxed": 1.31}, "barrier's_range_across_methods": {"eV": 0.27, "percent_of_their_mean": 20}, "zero-point_change_eV": -0.09, "rates": {"100 °C": {"prefactor_THz": 460.0, "log10_of_the_rate_per_second": {"HSE06": -3.0, "DD-PBE0": -4.0, "HISS": -5.7, "HSE06, relaxed": -3.0}, "range_in_decades": 2.8, "H's_rate_over_D's": 3.1}, "250 °C": {"prefactor_THz": 190.0, "log10_of_the_rate_per_second": {"HSE06": 1.7, "DD-PBE0": 1.0, "HISS": -0.3, "HSE06, relaxed": 1.7}, "range_in_decades": 2.0, "H's_rate_over_D's": 2.1}, "400 °C": {"prefactor_THz": 130.0, "log10_of_the_rate_per_second": {"HSE06": 4.3, "DD-PBE0": 3.8, "HISS": 2.8, "HSE06, relaxed": 4.3}, "range_in_decades": 1.5, "H's_rate_over_D's": 1.8}}, "notes": ["At the saddle, in r²SCAN, the highest filled level lies over the conduction edge or within 0.3 eV of it, so in a larger cell the band may take its electrons."]}]}], "note_on_the_runs": "A run of rough relaxations has up to four, with the time of all and the steps of the longest.", "run_times": ["rough r²SCAN relaxations of a search, in our DFT code, 21 runs (169 atoms): 198 to 1,886 s each on 4 vCPUs (AMD EPYC, Intel Xeon).", "rough r²SCAN bands, with their saddles and descents, in our DFT code, 73 runs (169 atoms): 284 to 6,653 s each on 4 vCPUs (AMD EPYC, Intel Xeon).", "r²SCAN saddle search and single point, in our DFT code, 7 runs (169 atoms): 205 to 1,007 s each on 8 vCPUs (AMD EPYC, Intel Xeon).", "single points in HSE06, DD-PBE0, HISS, with the search for lower states, in our DFT code, 12 runs (169 atoms): 39 to 117 s each on one H100.", "HSE06 saddle search and single point, in our DFT code, 6 runs (169 atoms): 25 to 35 s each on one H100.", "r²SCAN relaxation and single point, in our DFT code, 6 runs (169 atoms): 174 to 357 s each on 8 vCPUs (AMD EPYC, Intel Xeon).", "HSE06 relaxation and single point, in our DFT code, 6 runs (169 atoms): 22 to 34 s each on one H100.", "the whole cell's rough r²SCAN force constants, by finite differences, in our DFT code, 10 runs (169 atoms): 165 to 215 s each on one H100.", "rough r²SCAN bands, with their saddles and descents, in our DFT code (169 atoms): 923 s on 8 vCPUs (Intel Xeon).", "single points in r²SCAN, HSE06, DD-PBE0, HISS, with the search for lower states, in our DFT code, 4 runs (169 atoms): 39 to 58 s each on one H100."]}